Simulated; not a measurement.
{"series": "exchange with a surface group, as the crystal changes (reaction: Ga(C₂H₅)₃(g) + H* → Ga(C₂H₅)₂* + C₂H₆(g); face: (000-1); cover of the other sites: H; at a surface N atom, with one top atom in four uncovered)", "what_changes": "the crystal", "about": "These values are gathered from the members' own records, and the series may have further members that aren't given here. A pair of members is compared in the methods that have both. The methods disagree on it if two put it in opposite orders, each by more than any stated margin, and it's otherwise too close to tell if one is within that margin. Signs are counted likewise. A percentage is null where the mean size is within the margin. Agreement between methods doesn't show that they're right.", "quantities": [{"quantity": "the barrier from the lowest earlier minimum on the surface to the saddle, in eV", "methods_and_checks": ["Plane-wave PAW DFT on slabs in the DFT code, with no zero-point terms. A learned potential proposed the structures, r²SCAN+rVV10 converged them, and any other method is a single point on those. This sort of step hasn't been checked against measurements. Where 17 of our saddles' energies from the gas were set against experiments, mostly for small molecules on silicon and metals, r²SCAN+rVV10 was off by 0.38 eV on average (70% of their mean size), and too low in 16. On the same structures the error was 0.30 eV (55%) in rev-vdW-DF2, 0.28 eV (51%) in RPBE. RPBE has no dispersion term, so can put a state that dispersion binds, as it does a large adsorbed molecule, far too high. The methods' agreement is therefore also counted without it."], "members": [{"member": "AlN", "r²SCAN+rVV10": 1.23, "HSE06-D3(BJ)": 1.29, "rev-vdW-DF2": 1.13, "RPBE": 1.14, "ωB97M-V": 1.42}, {"member": "InN", "r²SCAN+rVV10": 1.42, "HSE06-D3(BJ)": 1.53, "rev-vdW-DF2": 1.29, "RPBE": 1.29, "ωB97M-V": 1.69}], "agreement": {"margin": 0.03, "all methods but RPBE": {"on_each_member's_sign": {"agree": 2, "disagree": 0}, "on_each_pair's_order": {"agree": 1, "disagree": 0}}, "all methods": {"on_each_member's_sign": {"agree": 2, "disagree": 0}, "on_each_pair's_order": {"agree": 1, "disagree": 0}}, "HSE06-D3(BJ) against r²SCAN+rVV10": {"on_each_member's_sign": {"agree": 2, "disagree": 0}, "on_each_pair's_order": {"agree": 1, "disagree": 0}, "mean_difference": 0.085, "mean_absolute_difference_as_percent_of_the_mean_size": 6.4, "mean_absolute_difference_in_changes_between_members_as_percent_of_their_mean_size": 26.3}, "rev-vdW-DF2 against r²SCAN+rVV10": {"on_each_member's_sign": {"agree": 2, "disagree": 0}, "on_each_pair's_order": {"agree": 1, "disagree": 0}, "mean_difference": -0.115, "mean_absolute_difference_as_percent_of_the_mean_size": 8.7, "mean_absolute_difference_in_changes_between_members_as_percent_of_their_mean_size": 15.8}, "ωB97M-V against r²SCAN+rVV10": {"on_each_member's_sign": {"agree": 2, "disagree": 0}, "on_each_pair's_order": {"agree": 1, "disagree": 0}, "mean_difference": 0.23, "mean_absolute_difference_as_percent_of_the_mean_size": 17.4, "mean_absolute_difference_in_changes_between_members_as_percent_of_their_mean_size": 42.1}, "RPBE against r²SCAN+rVV10": {"on_each_member's_sign": {"agree": 2, "disagree": 0}, "on_each_pair's_order": {"agree": 1, "disagree": 0}, "mean_difference": -0.11, "mean_absolute_difference_as_percent_of_the_mean_size": 8.3, "mean_absolute_difference_in_changes_between_members_as_percent_of_their_mean_size": 21.1}}}, {"quantity": "the largest rise on the whole way from the reactants to the products, any desorption included, in eV", "methods_and_checks": ["Plane-wave PAW DFT on slabs in the DFT code, with no zero-point terms. A learned potential proposed the structures, r²SCAN+rVV10 converged them, and any other method is a single point on those. This sort of step hasn't been checked against measurements. Where 17 of our saddles' energies from the gas were set against experiments, mostly for small molecules on silicon and metals, r²SCAN+rVV10 was off by 0.38 eV on average (70% of their mean size), and too low in 16. On the same structures the error was 0.30 eV (55%) in rev-vdW-DF2, 0.28 eV (51%) in RPBE. RPBE has no dispersion term, so can put a state that dispersion binds, as it does a large adsorbed molecule, far too high. The methods' agreement is therefore also counted without it."], "members": [{"member": "AlN", "r²SCAN+rVV10": 1.23, "HSE06-D3(BJ)": 1.29, "rev-vdW-DF2": 1.13, "RPBE": 1.14, "ωB97M-V": 1.42}, {"member": "InN", "r²SCAN+rVV10": 1.42, "HSE06-D3(BJ)": 1.53, "rev-vdW-DF2": 1.29, "RPBE": 1.29, "ωB97M-V": 1.69}], "agreement": {"margin": 0.03, "all methods but RPBE": {"on_each_member's_sign": {"agree": 2, "disagree": 0}, "on_each_pair's_order": {"agree": 1, "disagree": 0}}, "all methods": {"on_each_member's_sign": {"agree": 2, "disagree": 0}, "on_each_pair's_order": {"agree": 1, "disagree": 0}}, "HSE06-D3(BJ) against r²SCAN+rVV10": {"on_each_member's_sign": {"agree": 2, "disagree": 0}, "on_each_pair's_order": {"agree": 1, "disagree": 0}, "mean_difference": 0.085, "mean_absolute_difference_as_percent_of_the_mean_size": 6.4, "mean_absolute_difference_in_changes_between_members_as_percent_of_their_mean_size": 26.3}, "rev-vdW-DF2 against r²SCAN+rVV10": {"on_each_member's_sign": {"agree": 2, "disagree": 0}, "on_each_pair's_order": {"agree": 1, "disagree": 0}, "mean_difference": -0.115, "mean_absolute_difference_as_percent_of_the_mean_size": 8.7, "mean_absolute_difference_in_changes_between_members_as_percent_of_their_mean_size": 15.8}, "ωB97M-V against r²SCAN+rVV10": {"on_each_member's_sign": {"agree": 2, "disagree": 0}, "on_each_pair's_order": {"agree": 1, "disagree": 0}, "mean_difference": 0.23, "mean_absolute_difference_as_percent_of_the_mean_size": 17.4, "mean_absolute_difference_in_changes_between_members_as_percent_of_their_mean_size": 42.1}, "RPBE against r²SCAN+rVV10": {"on_each_member's_sign": {"agree": 2, "disagree": 0}, "on_each_pair's_order": {"agree": 1, "disagree": 0}, "mean_difference": -0.11, "mean_absolute_difference_as_percent_of_the_mean_size": 8.3, "mean_absolute_difference_in_changes_between_members_as_percent_of_their_mean_size": 21.1}}}, {"quantity": "the saddle's energy from the gas, in eV", "methods_and_checks": ["Plane-wave PAW DFT on slabs in the DFT code, with no zero-point terms. A learned potential proposed the structures, r²SCAN+rVV10 converged them, and any other method is a single point on those. This sort of step hasn't been checked against measurements. Where 17 of our saddles' energies from the gas were set against experiments, mostly for small molecules on silicon and metals, r²SCAN+rVV10 was off by 0.38 eV on average (70% of their mean size), and too low in 16. On the same structures the error was 0.30 eV (55%) in rev-vdW-DF2, 0.28 eV (51%) in RPBE. RPBE has no dispersion term, so can put a state that dispersion binds, as it does a large adsorbed molecule, far too high. The methods' agreement is therefore also counted without it."], "members": [{"member": "AlN", "r²SCAN+rVV10": -0.59, "HSE06-D3(BJ)": -0.75, "rev-vdW-DF2": -0.43, "RPBE": 1.09, "ωB97M-V": -0.49}, {"member": "InN", "r²SCAN+rVV10": -0.57, "HSE06-D3(BJ)": -0.65, "rev-vdW-DF2": -0.35, "RPBE": 1.05, "ωB97M-V": -0.41}], "agreement": {"margin": 0.03, "all methods but RPBE": {"on_each_member's_sign": {"agree": 2, "disagree": 0}, "on_each_pair's_order": {"agree": 0, "disagree": 0, "too_close_to_tell": 1}}, "all methods": {"on_each_member's_sign": {"agree": 0, "disagree": 2}, "on_each_pair's_order": {"agree": 0, "disagree": 1}}, "HSE06-D3(BJ) against r²SCAN+rVV10": {"on_each_member's_sign": {"agree": 2, "disagree": 0}, "on_each_pair's_order": {"agree": 0, "disagree": 0, "too_close_to_tell": 1}, "mean_difference": -0.12, "mean_absolute_difference_as_percent_of_the_mean_size": 20.7, "mean_absolute_difference_in_changes_between_members_as_percent_of_their_mean_size": null}, "rev-vdW-DF2 against r²SCAN+rVV10": {"on_each_member's_sign": {"agree": 2, "disagree": 0}, "on_each_pair's_order": {"agree": 0, "disagree": 0, "too_close_to_tell": 1}, "mean_difference": 0.19, "mean_absolute_difference_as_percent_of_the_mean_size": 32.8, "mean_absolute_difference_in_changes_between_members_as_percent_of_their_mean_size": null}, "ωB97M-V against r²SCAN+rVV10": {"on_each_member's_sign": {"agree": 2, "disagree": 0}, "on_each_pair's_order": {"agree": 0, "disagree": 0, "too_close_to_tell": 1}, "mean_difference": 0.13, "mean_absolute_difference_as_percent_of_the_mean_size": 22.4, "mean_absolute_difference_in_changes_between_members_as_percent_of_their_mean_size": null}, "RPBE against r²SCAN+rVV10": {"on_each_member's_sign": {"agree": 0, "disagree": 2}, "on_each_pair's_order": {"agree": 0, "disagree": 0, "too_close_to_tell": 1}, "mean_difference": 1.65, "mean_absolute_difference_as_percent_of_the_mean_size": 284.5, "mean_absolute_difference_in_changes_between_members_as_percent_of_their_mean_size": null}}}, {"quantity": "the adsorption energy, in eV", "methods_and_checks": ["Plane-wave PAW DFT on slabs in the DFT code, with no zero-point terms. A learned potential proposed the structures, r²SCAN+rVV10 converged them, and any other method is a single point on those. This sort of step hasn't been checked against measurements. Where 17 of our saddles' energies from the gas were set against experiments, mostly for small molecules on silicon and metals, r²SCAN+rVV10 was off by 0.38 eV on average (70% of their mean size), and too low in 16. On the same structures the error was 0.30 eV (55%) in rev-vdW-DF2, 0.28 eV (51%) in RPBE. RPBE has no dispersion term, so can put a state that dispersion binds, as it does a large adsorbed molecule, far too high. The methods' agreement is therefore also counted without it."], "members": [{"member": "AlN", "r²SCAN+rVV10": -1.82, "HSE06-D3(BJ)": -2.04, "rev-vdW-DF2": -1.57, "RPBE": -0.05, "ωB97M-V": -1.9}, {"member": "InN", "r²SCAN+rVV10": -1.99, "HSE06-D3(BJ)": -2.18, "rev-vdW-DF2": -1.64, "RPBE": -0.24, "ωB97M-V": -2.1}], "agreement": {"margin": 0.03, "all methods but RPBE": {"on_each_member's_sign": {"agree": 2, "disagree": 0}, "on_each_pair's_order": {"agree": 1, "disagree": 0}}, "all methods": {"on_each_member's_sign": {"agree": 2, "disagree": 0}, "on_each_pair's_order": {"agree": 1, "disagree": 0}}, "HSE06-D3(BJ) against r²SCAN+rVV10": {"on_each_member's_sign": {"agree": 2, "disagree": 0}, "on_each_pair's_order": {"agree": 1, "disagree": 0}, "mean_difference": -0.205, "mean_absolute_difference_as_percent_of_the_mean_size": 10.8, "mean_absolute_difference_in_changes_between_members_as_percent_of_their_mean_size": 17.6}, "rev-vdW-DF2 against r²SCAN+rVV10": {"on_each_member's_sign": {"agree": 2, "disagree": 0}, "on_each_pair's_order": {"agree": 1, "disagree": 0}, "mean_difference": 0.3, "mean_absolute_difference_as_percent_of_the_mean_size": 15.7, "mean_absolute_difference_in_changes_between_members_as_percent_of_their_mean_size": 58.8}, "ωB97M-V against r²SCAN+rVV10": {"on_each_member's_sign": {"agree": 2, "disagree": 0}, "on_each_pair's_order": {"agree": 1, "disagree": 0}, "mean_difference": -0.095, "mean_absolute_difference_as_percent_of_the_mean_size": 5.0, "mean_absolute_difference_in_changes_between_members_as_percent_of_their_mean_size": 17.6}, "RPBE against r²SCAN+rVV10": {"on_each_member's_sign": {"agree": 2, "disagree": 0}, "on_each_pair's_order": {"agree": 1, "disagree": 0}, "mean_difference": 1.76, "mean_absolute_difference_as_percent_of_the_mean_size": 92.4, "mean_absolute_difference_in_changes_between_members_as_percent_of_their_mean_size": 11.8}}}, {"quantity": "the reaction energy, in eV", "methods_and_checks": ["Plane-wave PAW DFT on slabs in the DFT code, with no zero-point terms. A learned potential proposed the structures, r²SCAN+rVV10 converged them, and any other method is a single point on those. This sort of step hasn't been checked against measurements. Where 17 of our saddles' energies from the gas were set against experiments, mostly for small molecules on silicon and metals, r²SCAN+rVV10 was off by 0.38 eV on average (70% of their mean size), and too low in 16. On the same structures the error was 0.30 eV (55%) in rev-vdW-DF2, 0.28 eV (51%) in RPBE. RPBE has no dispersion term, so can put a state that dispersion binds, as it does a large adsorbed molecule, far too high. The methods' agreement is therefore also counted without it."], "members": [{"member": "AlN", "r²SCAN+rVV10": -1.17, "HSE06-D3(BJ)": -1.35, "rev-vdW-DF2": -1.05, "RPBE": -0.28, "ωB97M-V": -1.19}, {"member": "InN", "r²SCAN+rVV10": -1.16, "HSE06-D3(BJ)": -1.25, "rev-vdW-DF2": -1.03, "RPBE": -0.35, "ωB97M-V": -1.14}], "agreement": {"margin": 0.03, "all methods but RPBE": {"on_each_member's_sign": {"agree": 2, "disagree": 0}, "on_each_pair's_order": {"agree": 0, "disagree": 0, "too_close_to_tell": 1}}, "all methods": {"on_each_member's_sign": {"agree": 2, "disagree": 0}, "on_each_pair's_order": {"agree": 0, "disagree": 1}}, "HSE06-D3(BJ) against r²SCAN+rVV10": {"on_each_member's_sign": {"agree": 2, "disagree": 0}, "on_each_pair's_order": {"agree": 0, "disagree": 0, "too_close_to_tell": 1}, "mean_difference": -0.135, "mean_absolute_difference_as_percent_of_the_mean_size": 11.6, "mean_absolute_difference_in_changes_between_members_as_percent_of_their_mean_size": null}, "rev-vdW-DF2 against r²SCAN+rVV10": {"on_each_member's_sign": {"agree": 2, "disagree": 0}, "on_each_pair's_order": {"agree": 0, "disagree": 0, "too_close_to_tell": 1}, "mean_difference": 0.125, "mean_absolute_difference_as_percent_of_the_mean_size": 10.7, "mean_absolute_difference_in_changes_between_members_as_percent_of_their_mean_size": null}, "ωB97M-V against r²SCAN+rVV10": {"on_each_member's_sign": {"agree": 2, "disagree": 0}, "on_each_pair's_order": {"agree": 0, "disagree": 0, "too_close_to_tell": 1}, "mean_difference": 0.0, "mean_absolute_difference_as_percent_of_the_mean_size": 1.7, "mean_absolute_difference_in_changes_between_members_as_percent_of_their_mean_size": null}, "RPBE against r²SCAN+rVV10": {"on_each_member's_sign": {"agree": 2, "disagree": 0}, "on_each_pair's_order": {"agree": 0, "disagree": 0, "too_close_to_tell": 1}, "mean_difference": 0.85, "mean_absolute_difference_as_percent_of_the_mean_size": 73.0, "mean_absolute_difference_in_changes_between_members_as_percent_of_their_mean_size": null}}}]}